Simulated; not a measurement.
{"step": "Ir(CH2CHCHCH2)(Cp)* → Ir(CH2CHCHCH)(Cp)* + H*", "abbreviations": {"Cp": "cyclopentadienyl, C5H5"}, "face": "Ir(100)", "about": "Part of a network of reactions for the thermal atomic layer deposition of Ir on itself. The slab was cut from the crystal at rev-vdW-DF2's lattice (a = 3.859 Å), and is 7.7 Å thick, with its lowest 60% of atoms held. In rev-vdW-DF2 its surface energy is 22% above that of the lowest face that was tried, (111). In rev-vdW-DF2's tests of this slab with Cl, CO and an adatom, a finer k-mesh than the energies' moved an energy of adsorption by up to 0.009 eV (0.5%), a wider cell (where the site was the same) by 0.02 eV (0.9%), and more held layers by 0.06 eV (3.3%), where the percentages are of those energies' mean size. This face is as it was cut. A real clean Ir(100) takes on a denser, nearly hexagonal top layer, which many adsorbates undo, and which wasn't calculated.", "method": "Plane-wave PAW DFT in our DFT code. rev-vdW-DF2 made the structures and vibrations, from starts that learned potentials proposed, and r²SCAN+rVV10, optB88-vdW and RPBE are single points on those structures. optB88-vdW is close kin to rev-vdW-DF2, so their agreement shows little, and RPBE has no dispersion, so it binds large fragments too weakly. A star marks what is adsorbed. Each fragment is alone in its cell on a clean face, where a film that grows is crowded and rough. Energies are electronic, with no zero-point energy unless they say so. The slab is Ir125, with its lowest 75 atoms held, in a cell of 1.86 nm² by 27.5 Å, with a dipole correction. Its k-mesh is 2×2 shifted for structures and 3×3 shifted for energies, which are extrapolated from a Gaussian smearing of 0.2 eV. Each energy had a search for lower electronic states. rev-vdW-DF2's also tested for a magnet, and the other methods have spin only where it found one. Wavenumbers are with the slab held still, so by the reduced mass the stretch of a bond to one of its atoms is too low, by up to about half where that atom is much the lighter. Reactants and products are each at their lowest found, and apart, from runs that aren't among those timed here. For a metal complex that any cycle doses, a whole silane, H2, O2, O3 and N2O, that is only among the forms in which it lands from the gas. Free molecules and solids were relaxed in rev-vdW-DF2 too, in cells and meshes of their own, and each method has one cutoff for them and the slab. Atoms count as bonded within 1.22 times the sum of their covalent radii plus 0.1 Å, and hollows of different stacking aren't told apart.", "search": "The learned potential PET-MAD began 18 scans and 40 guesses with the bonds half made, and refined the lowest, which it also tried at 24 other places. Another learned potential climbed from 32 copies of the lowest tops. DFT tried 3 of the lowest paths, and a lower one may exist. Moves between sites and conformers are taken to be faster than the step. One calculator jumped between all these structures, which is the likely cause of any warning on its trajectory's energy.", "known_errors": ["Against 15 barriers of small molecules on Ru, Rh, Ir and NiAl, derived from measurements (three are those of functionals that match molecular beams, one of them RPBE), the mean absolute error was 0.41 eV (46% of the mean size) in rev-vdW-DF2, 0.50 (55%) in r²SCAN+rVV10, 0.35 (39%) in optB88-vdW and 0.16 (18%) in RPBE. On average rev-vdW-DF2 put the 7 from the gas 0.56 eV (77%) too low, the 5 splittings on the surface 0.29 eV (31%) too low and the 3 recombinations 0.28 eV (22%) too high. In rev-vdW-DF2, 29 differences between them of over 0.2 eV (0.87 on average) were 58% off, and 86% had the right sign. So rev-vdW-DF2 missed our pass mark (0.2 eV and 25%, with differences under 50% off and 85% right in sign). RPBE met it. Trends between faces are barely tested. No measured case had a halogen, a precursor or a large ligand, or was on Mo or a silicide.", "In all 26 whole reactions that were checked against tabulated enthalpies (of metal halides, carbonyls and RuO₄), all four methods put the way from the gaseous precursor to the film too far uphill, by a mean 1.6 to 1.9 eV a molecule (47% to 57% of the mean size). Their spread doesn't show this error, and how it's shared among the steps is unknown.", "A random 162 steps were searched again on PET-MAD alone, about three times as hard and from another seed. In rev-vdW-DF2 its top was over 0.1 eV lower (about 14% of a typical barrier) in 24, and that much higher in 11. Only 10 of the lower ones were converged saddles that lead to the products, and those were at most 0.5 eV lower.", "As a test of the program alone, VASP made r²SCAN+rVV10 single points on the same structures for 1099 steps of smaller fragments without spin. Its barriers differed from our DFT code's by a mean 0.004 eV (0.6% of their mean size), and by at most 0.03."], "outcome": "The top is a saddle that was converged on DFT's forces, with a negative curvature along its mode. DFT relaxations from its two sides gave the structures before and after it. Those could stop at 0.05 eV/Å, so either may be a shelf and no true minimum.", "top_above_the_reactants_eV": {"rev-vdW-DF2": 1.39, "r²SCAN+rVV10": 1.56, "optB88-vdW": 1.23, "RPBE": 0.81, "range": "0.75 eV, 60% of their mean size (0.33 eV without RPBE)"}, "top_above_the_free_molecule_eV": {"rev-vdW-DF2": -0.11, "r²SCAN+rVV10": -0.33, "optB88-vdW": -0.2, "RPBE": 0.97, "range": "1.30 eV, 323% of their mean size (0.22 eV without RPBE)", "signs": "differ, but only by RPBE's"}, "reaction_energy_eV": {"rev-vdW-DF2": -3.92, "r²SCAN+rVV10": -4.27, "optB88-vdW": -3.7, "RPBE": -2.66, "range": "1.61 eV, 44% of their mean size (0.57 eV without RPBE)", "signs": "agree"}, "rates": {"about": "By transition-state theory, at kT/h over the highest in free energy of the top and the two sides, with no tunnelling, diffusion or count of equivalent paths. Where two fragments meet, a constant is per site, and is to be multiplied by both coverages. The adsorbate's atoms vibrate harmonically on a rigid slab, with imaginary modes and those under 50 cm⁻¹ raised to that, which understates the entropy of what is loosely bound.", "°C": [200, 300, 400], "forward": {"rev-vdW-DF2_zero_point_change_to_the_top_eV": -0.08, "rev-vdW-DF2_prefactor_over_the_top_at_300_°C_per_s": "1.3e+13", "log10_rate_constant_per_s": {"rev-vdW-DF2": [-0.8, 1.7, 3.4], "r²SCAN+rVV10": [-2.6, 0.2, 2.1], "optB88-vdW": [0.8, 3.0, 4.5], "RPBE": [5.3, 6.7, 7.7], "range": [7.9, 6.5, 5.6], "range_without_RPBE": [3.4, 2.8, 2.4]}}, "backward": {"rev-vdW-DF2_zero_point_change_to_the_top_eV": 0.11, "rev-vdW-DF2_prefactor_over_the_top_at_300_°C_per_s": "4.7e+15", "log10_rate_constant_per_s": {"rev-vdW-DF2": [-42.2, -32.0, -24.8], "r²SCAN+rVV10": [-47.7, -36.5, -28.7], "optB88-vdW": [-38.1, -28.7, -22.0], "RPBE": [-22.6, -15.8, -11.1], "range": [25.1, 20.7, 17.6], "range_without_RPBE": [9.6, 7.8, 6.7]}}, "from_the_gas": {"about": "Of an ideal gas that is trapped at every collision, and then either leaves or takes this step, on 15 sites a nm².", "collisions_per_site_and_s_at_10_Pa": [4600.0, 4200.0, 3800.0], "log10_chance_per_collision": {"rev-vdW-DF2": [-2.2, -2.5, -2.6], "r²SCAN+rVV10": [-0.2, -0.6, -1.0], "optB88-vdW": [-1.3, -1.7, -1.9], "RPBE": [-13.6, -11.9, -10.6], "range": [13.4, 11.3, 9.6], "range_without_RPBE": [2.0, 1.9, 1.6]}}}, "in_rev-vdW-DF2": {"apart": {"Ir(CH2CHCHCH2)(Cp)*": "C to 1 Ir (×5)", "Ir(CH2CHCHCH)(Cp)*": "Ir to 4 Ir; C to 1 Ir (×8)", "H*": "H to 2 Ir"}, "along_the_path": {"before": {"eV_against_the_top_on_the_structures_mesh": -1.07, "parting_C2–H3_Å": 1.27, "bonded": "C to 1 Ir"}, "top": {"eV_against_the_top_on_the_structures_mesh": 0.0, "parting_C2–H3_Å": 1.78, "bonded": "H to 1 Ir"}, "after": {"eV_against_the_top_on_the_structures_mesh": -0.31, "parting_C2–H3_Å": 3.61, "bonded": "H to 1 Ir"}}, "at_the_top": {"bonds_to_the_slab_Å": {"H3–Ir(s)": [1.64]}, "own_bonds_Å": {"Ir1–C2": 1.94, "Ir1–C5": 2.22, "C2–C5": 1.42, "Ir1–C7": 2.17, "C5–C7": 1.43, "Ir1–C9": 2.16, "C7–C9": 1.43, "Ir1–C12": 2.2, "Ir1–C14": 2.19, "C12–C14": 1.44, "Ir1–C16": 2.23, "C14–C16": 1.44, "Ir1–C18": 2.31, "C16–C18": 1.43, "Ir1–C20": 2.27, "C12–C20": 1.44, "C18–C20": 1.43}, "bader_charge_e": 0.54, "bader_charges_e": {"Ir1": 0.64, "C2": -0.2, "C5": -0.06, "C7": -0.07, "C9": -0.09, "C12": -0.1, "C14": -0.09, "C16": -0.1, "C18": -0.08, "C20": -0.08}, "work_function_eV": {"clean": 5.81, "with_it": 4.22}, "d_band_centre_of_the_bonded_atoms_when_clean_eV": -2.03, "largest_move_of_a_slab_atom_Å": 0.04, "wavenumbers_cm-1": "296i 19 28 37 49 53 81 139 156 180 300 305 342 362 380 427 445 524 570 577 603 700 766 795 810 813 821 835 856 885 903 915 930 956 972 983 995 998 1036 1045 1059 1101 1118 1181 1238 1326 1338 1343 1390 1393 1406 1456 1753 2892 3043 3072 3079 3081 3120 3121 3141 3158 3164", "structure_Å": "Ir1 0.00 0.00 4.34; C2 1.33 0.98 3.33; H3 1.20 0.34 1.68; H4 2.38 0.98 3.05; C5 0.28 1.94 3.30; H6 -0.17 2.33 2.37; C7 -0.38 2.12 4.56; H8 -1.39 2.54 4.58; C9 0.29 1.63 5.73; H10 -0.30 1.59 6.65; H11 1.35 1.82 5.88; C12 0.04 -2.09 3.67; H13 0.66 -2.41 2.83; C14 0.43 -2.03 5.05; H15 1.39 -2.32 5.46; C16 -0.71 -1.54 5.79; H17 -0.73 -1.35 6.86; C18 -1.80 -1.35 4.88; H19 -2.79 -0.97 5.13; C20 -1.33 -1.67 3.57; H21 -1.90 -1.59 2.64; Ir(s) 1.37 0.35 0.04"}}, "notes": ["Ir(CH2CHCHCH2)(Cp)* is taken as it lands from the gas, with no full bond from its Ir to the slab. A form with one may be much lower, and may be the one in which it lands on another face.", "Whatever has over nine atoms other than H is in a wider cell than the rest. Each energy is taken against its own cell's clean slab.", "In RPBE the reactant lies above the free molecule at this structure, so that method's rates here mean little."], "doubts": ["Some of these results are doubtful; see the notes after them."], "notes_on_the_results": {"doubts": ["Ir(CH2CHCHCH)(Cp)* has a ring that lies on the slab, and holds its Ir by only one carbon, so it's well on the way to splitting."]}, "run_times": ["a search for a fragment's poses with the learned potential PET-MAD (146 atoms): 1,692 s on 16 vCPUs (AMD EPYC).", "a search for a step's saddles with the learned potential PET-MAD (146 atoms): 5,030 s on 16 vCPUs (AMD EPYC).", "rev-vdW-DF2 search for a saddle and its ends in our DFT code, with the learned potential PET-MAD choosing the steps, 2 runs (146 atoms): 2,584 to 4,163 s each on 16 vCPUs (AMD EPYC).", "rev-vdW-DF2 relaxation of a slab in our DFT code (125 atoms): 186 s on 16 vCPUs (Intel Xeon).", "a run of our DFT code that needed more memory, 2 runs (125 to 146 atoms): 293 to 365 s each on 16 vCPUs (AMD EPYC, Intel Xeon).", "rev-vdW-DF2 single point on a slab in our DFT code, with a search for lower electronic states, 2 runs (125 to 146 atoms): 505 to 1,316 s each on 32 vCPUs (AMD EPYC, Intel Xeon).", "r²SCAN+rVV10 single point on a slab in our DFT code, with a search for lower electronic states, 2 runs (125 to 146 atoms): 524 to 636 s each on 16 vCPUs (AMD EPYC).", "optB88-vdW single point on a slab in our DFT code, with a search for lower electronic states, 2 runs (125 to 146 atoms): 178 to 380 s each on 16 vCPUs (AMD EPYC, Intel Xeon).", "RPBE single point on a slab in our DFT code, with a search for lower electronic states, 2 runs (125 to 146 atoms): 165 to 202 s each on 16 vCPUs (AMD EPYC).", "rev-vdW-DF2 single point on a slab in our DFT code, with a search for lower electronic states (125 atoms): 92 s on 16 vCPUs (AMD EPYC).", "searches for saddles and their ends with a learned potential, and not DFT (146 atoms): 31 s on one shared H100.", "rev-vdW-DF2 force constants of an adsorbate by finite differences in our DFT code, 4 runs (146 atoms): 1,283 to 2,111 s each on 16 vCPUs (AMD EPYC, Intel Xeon)."]}